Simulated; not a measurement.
{"formula": "C5HF4N", "space_group": "Pnma", "property": "phonon spectrum", "method": {"name": "harmonic phonons by finite displacements in r²SCAN+rVV10", "program": "The DFT code for the forces and phonopy 4.13 for the interpolation, with our own scripts for the force constants and sums", "known_error": "In our tests of r²SCAN on insulators without moments, the highest optical frequency at Γ, without any longitudinal shift, was typically 1.3% from the measured one (91 crystals) and the entropy at 298 K 1.2% (62), with nine in ten within about 6 and 4%, but one soft polar mode was 30% too low."}, "notes": ["The force constants are from frozen waves at 8 distinct wavevectors, on a superlattice that is at least 12 Å across.", "The LO–TO splitting is from Born charges and ε∞ found by perturbation theory with r²SCAN.", "The sums over the modes are given whether or not the crystal survives to each temperature, and leave out anharmonicity and thermal expansion.", "The low modes, which move whole molecules or free atoms against one another, weren't tested against measurement.", "An instability between the calculated wavevectors could be missed, as could a weak one to a uniform strain.", "The Debye temperature is that of a Debye spectrum with the same mean frequency, and can lie far from the usual one, which rests on the sound waves.", "The dispersion's lines are in the reciprocal axes of the conventional cell, and run from Γ up to the wave that doubles the primitive cell. A point with * is interpolated, which is least sure for the lowest branches, and can make a real mode imaginary. At ζ = 0 the longitudinal modes have their shift for that direction. Only the lowest and the highest modes are listed, and … stands for the rest.", "Wavevectors q are in the reciprocal axes of the conventional cell.", "The remaining notes are on the crystal's structure and ground state.", "In a crystal of molecules, the gap in r²SCAN+rVV10 was typically 35 to 45% narrower than by G₀W₀ in our tests."], "caution": "Some of these results are doubtful; see the notes after them.", "structure": {"cell": {"a": 6.477, "b": 7.571, "c": 9.935}, "sites": [["C", "4c", 0.2082, 0.25, 0.0119], ["C", "8d", 0.1048, 0.602, 0.3389], ["C", "8d", 0.2286, 0.5943, 0.4525], ["H", "4c", 0.1115, 0.25, 0.1005], ["N", "4c", 0.4563, 0.25, 0.7842], ["F", "8d", 0.0396, 0.0481, 0.2821], ["F", "8d", 0.215, 0.562, 1.0031]], "relaxed_in": "r²SCAN+rVV10", "starting_structure": "a measured one from the Crystallography Open Database"}, "values": {"has_imaginary_modes": null, "highest_frequency_cm-1": 3242, "optical_frequencies_at_gamma_cm-1": [37, 39, 46, 46, 53, 54, 58, 60, 60, 61, 64, 65, 72, 73, 83, 92, 93, 101, 103, 119, 125, 139, 143, 146, 147, 216, 219, 232, 235, 283, 283, 284, 286, 302, 303, 305, 307, 310, 310, 317, 321, 364, 365, 368, 369, 455, 455, 456, 457, 471, 472, 473, 474, 482, 482, 488, 489, 511, 512, 512, 513, 661, 662, 663, 663, 689, 690, 690, 691, 694, 694, 694, 696, 723, 724, 724, 725, 755, 756, 756, 757, 896, 897, 897, 898, 899, 899, 902, 910, 1127, 1131, 1132, 1133, 1178, 1180, 1193, 1202, 1217, 1223, 1229, 1230, 1380, 1381, 1384, 1384, 1386, 1397, 1405, 1434, 1456, 1456, 1458, 1460, 1472, 1478, 1484, 1504, 1641, 1642, 1648, 1648, 1659, 1659, 1661, 1662, 3241, 3241, 3241, 3242], "frequencies_at_zone_boundary_cm-1": {"q = (1/2, 0, 0)": [24, 24, 41, 41, 48, 48, 49, 49, 57, 57, 60, 60, 63, 63, 73, 73, 74, 74, 92, 92, 104, 104, 114, 114, 139, 139, 146, 146, 220, 220, 233, 233, 283, 283, 285, 285, 302, 302, 306, 306, 310, 310, 319, 319, 364, 364, 369, 369, 455, 455, 457, 457, 471, 471, 475, 475, 485, 485, 486, 486, 511, 511, 513, 513, 662, 662, 663, 663, 689, 689, 691, 691, 694, 694, 695, 695, 724, 724, 725, 725, 756, 756, 756, 756, 898, 898, 899, 899, 900, 900, 905, 905, 1124, 1124, 1137, 1137, 1179, 1179, 1198, 1198, 1216, 1216, 1234, 1234, 1382, 1382, 1382, 1382, 1397, 1397, 1410, 1410, 1455, 1455, 1460, 1460, 1475, 1475, 1492, 1492, 1641, 1641, 1649, 1649, 1660, 1660, 1661, 1661, 3241, 3241, 3242, 3242], "q = (0, 0, 1/2)": [26, 26, 35, 35, 42, 42, 48, 48, 53, 53, 54, 54, 65, 65, 66, 66, 75, 75, 97, 97, 100, 100, 123, 123, 141, 141, 146, 146, 217, 217, 235, 235, 284, 284, 285, 285, 303, 303, 305, 305, 310, 310, 319, 319, 366, 366, 367, 367, 456, 456, 456, 456, 472, 472, 474, 474, 483, 483, 488, 488, 512, 512, 513, 513, 662, 662, 663, 663, 689, 689, 691, 691, 694, 694, 696, 696, 723, 723, 725, 725, 756, 756, 758, 758, 897, 897, 898, 898, 899, 899, 906, 906, 1129, 1129, 1133, 1133, 1185, 1185, 1191, 1191, 1221, 1221, 1237, 1237, 1380, 1380, 1384, 1384, 1389, 1389, 1420, 1420, 1457, 1457, 1461, 1461, 1478, 1478, 1491, 1491, 1645, 1645, 1645, 1645, 1659, 1659, 1662, 1662, 3241, 3241, 3242, 3242], "q = (1/2, 0, 1/2)": [27, 27, 42, 42, 43, 43, 44, 44, 50, 50, 58, 58, 72, 72, 75, 75, 82, 82, 92, 92, 101, 101, 112, 112, 139, 139, 146, 146, 221, 221, 233, 233, 284, 284, 285, 285, 303, 303, 305, 305, 311, 311, 318, 318, 365, 365, 368, 368, 455, 455, 456, 456, 471, 471, 475, 475, 485, 485, 485, 485, 511, 511, 512, 512, 662, 662, 662, 662, 689, 689, 691, 691, 694, 694, 695, 695, 724, 724, 725, 725, 756, 756, 756, 756, 899, 899, 899, 899, 901, 901, 903, 903, 1124, 1124, 1138, 1138, 1188, 1188, 1189, 1189, 1215, 1215, 1235, 1235, 1382, 1382, 1382, 1382, 1398, 1398, 1410, 1410, 1456, 1456, 1460, 1460, 1483, 1483, 1485, 1485, 1643, 1643, 1648, 1648, 1660, 1660, 1661, 1661, 3241, 3241, 3241, 3241], "q = (0, 1/2, 0)": [28, 28, 35, 35, 47, 47, 54, 54, 62, 62, 69, 69, 71, 71, 74, 74, 77, 77, 95, 95, 104, 104, 113, 113, 145, 145, 147, 147, 224, 224, 227, 227, 282, 282, 283, 283, 304, 304, 305, 305, 310, 310, 319, 319, 364, 364, 365, 365, 458, 458, 458, 458, 473, 473, 473, 473, 482, 482, 488, 488, 510, 510, 510, 510, 662, 662, 664, 664, 689, 689, 690, 690, 692, 692, 693, 693, 723, 723, 724, 724, 755, 755, 756, 756, 897, 897, 897, 897, 905, 905, 916, 916, 1139, 1139, 1142, 1142, 1187, 1187, 1194, 1194, 1218, 1218, 1219, 1219, 1381, 1381, 1386, 1386, 1388, 1388, 1415, 1415, 1453, 1453, 1455, 1455, 1488, 1488, 1525, 1525, 1647, 1647, 1648, 1648, 1659, 1659, 1661, 1661, 3242, 3242, 3242, 3242], "q = (0, 1/2, 1/2)": [36, 36, 41, 41, 53, 53, 53, 53, 58, 58, 59, 59, 70, 70, 74, 74, 76, 76, 94, 94, 108, 108, 113, 113, 145, 145, 146, 146, 224, 224, 227, 227, 282, 282, 283, 283, 303, 303, 306, 306, 311, 311, 318, 318, 364, 364, 365, 365, 458, 458, 458, 458, 473, 473, 473, 473, 483, 483, 488, 488, 510, 510, 510, 510, 663, 663, 663, 663, 689, 689, 690, 690, 692, 692, 693, 693, 724, 724, 724, 724, 755, 755, 756, 756, 896, 896, 897, 897, 908, 908, 910, 910, 1138, 1138, 1145, 1145, 1188, 1188, 1197, 1197, 1217, 1217, 1218, 1218, 1381, 1381, 1385, 1385, 1388, 1388, 1415, 1415, 1453, 1453, 1455, 1455, 1493, 1493, 1510, 1510, 1647, 1647, 1650, 1650, 1658, 1658, 1662, 1662, 3241, 3241, 3242, 3242], "q = (1/2, 1/2, 1/2)": [46, 46, 46, 46, 51, 51, 51, 51, 66, 66, 66, 66, 72, 72, 72, 72, 90, 90, 90, 90, 101, 101, 101, 101, 145, 145, 145, 145, 226, 226, 226, 226, 282, 282, 282, 282, 305, 305, 305, 305, 315, 315, 315, 315, 364, 364, 364, 364, 458, 458, 458, 458, 473, 473, 473, 473, 485, 485, 485, 485, 510, 510, 510, 510, 663, 663, 663, 663, 690, 690, 690, 690, 693, 693, 693, 693, 724, 724, 724, 724, 755, 755, 755, 755, 895, 895, 895, 895, 909, 909, 909, 909, 1140, 1140, 1140, 1140, 1191, 1191, 1191, 1191, 1220, 1220, 1220, 1220, 1383, 1383, 1383, 1383, 1399, 1399, 1399, 1399, 1454, 1454, 1454, 1454, 1496, 1496, 1496, 1496, 1648, 1648, 1648, 1648, 1660, 1660, 1660, 1660, 3241, 3241, 3241, 3241], "q = (1/2, 1/2, 0)": [47, 47, 47, 47, 54, 54, 54, 54, 63, 63, 63, 63, 72, 72, 72, 72, 90, 90, 90, 90, 101, 101, 101, 101, 145, 145, 145, 145, 226, 226, 226, 226, 282, 282, 282, 282, 305, 305, 305, 305, 314, 314, 314, 314, 364, 364, 364, 364, 458, 458, 458, 458, 473, 473, 473, 473, 485, 485, 485, 485, 510, 510, 510, 510, 663, 663, 663, 663, 690, 690, 690, 690, 693, 693, 693, 693, 724, 724, 724, 724, 756, 756, 756, 756, 895, 895, 895, 895, 909, 909, 909, 909, 1139, 1139, 1139, 1139, 1190, 1190, 1190, 1190, 1220, 1220, 1220, 1220, 1383, 1383, 1383, 1383, 1399, 1399, 1399, 1399, 1454, 1454, 1454, 1454, 1497, 1497, 1497, 1497, 1648, 1648, 1648, 1648, 1660, 1660, 1660, 1660, 3241, 3241, 3241, 3241]}, "dispersion_cm-1": {"(ζ, 0, 0)": {"ζ = 0": [0, 0, 0, 37, 39, 46, 46, 53, 54, 58, 60, 60, 61, 64, 65, 72, 75, "…", 1662, 3241, 3241, 3241, 3242], "ζ = 1/4*": [13, 27, 34, 38, 39, 45, 46, 52, 54, 57, 58, 61, 63, 64, 68, "…", 1662, 3241, 3241, 3241, 3242], "ζ = 1/2": [24, 24, 41, 41, 48, 48, 49, 49, 57, 57, 60, 60, 63, 63, 73, 73, 74, 74, 92, 92, 103, 103, 114, 114, 139, 139, 146, 146, 220, 220, "…", 1649, 1649, 1660, 1660, 1661, 1661, 3241, 3241, 3242, 3242]}, "(0, ζ, 0)": {"ζ = 0": [0, 0, 0, 37, 39, 46, 48, 53, 54, 58, 60, 60, 61, 64, 65, 72, 73, "…", 1662, 3241, 3241, 3241, 3242], "ζ = 1/4*": [15, 16, 32, 43, 44, 47, 51, 52, 54, 55, 63, 64, 68, 70, 70, "…", 1662, 3241, 3241, 3242, 3242], "ζ = 1/2": [28, 28, 35, 35, 47, 47, 54, 54, 62, 62, 69, 69, 71, 71, 74, 74, 77, 77, 95, 95, 104, 104, 113, 113, 145, 145, 147, 147, 224, 224, "…", 1648, 1648, 1659, 1659, 1661, 1661, 3242, 3242, 3242, 3242]}, "(0, 0, ζ)": {"ζ = 0": [0, 0, 0, 37, 39, 46, 46, 53, 54, 58, 60, 60, 61, 64, 65, 72, 73, "…", 1662, 3241, 3241, 3242, 3242], "ζ = 1/4*": [15, 18, 25, 34, 40, 45, 48, 50, 53, 54, 59, 59, 62, 66, 66, "…", 1662, 3241, 3241, 3242, 3242], "ζ = 1/2": [26, 26, 35, 35, 42, 42, 49, 49, 53, 53, 54, 54, 65, 65, 66, 66, 75, 75, 97, 97, 100, 100, 123, 123, 141, 141, 146, 146, 217, 217, "…", 1645, 1645, 1659, 1659, 1662, 1662, 3241, 3241, 3242, 3242]}}, "density_of_states": {"bin_width_cm-1": 200, "percent_of_modes": [21, 15, 12, 15, 6, 6, 8, 8, 6, 0, 0, 0, 0, 0, 0, 0, 3]}, "mean_frequency_cm-1": 762, "mean_frequency_by_element_cm-1": {"C": 917, "H": 1638, "N": 738, "F": 354}, "debye_temperature_of_the_mean_frequency_K": 1461, "widest_gap_cm-1": 1579, "branch_groups": [{"branches": 24, "range_cm-1": [0, 125], "kinetic_energy_percent": {"F": 65, "C": 27}}, {"branches": 4, "range_cm-1": [139, 147], "kinetic_energy_percent": {"F": 95}}, {"branches": 4, "range_cm-1": [216, 237], "kinetic_energy_percent": {"F": 43, "C": 40, "N": 16}}, {"branches": 4, "range_cm-1": [282, 286], "kinetic_energy_percent": {"F": 96}}, {"branches": 8, "range_cm-1": [302, 321], "kinetic_energy_percent": {"F": 64, "C": 21, "N": 12}}, {"branches": 4, "range_cm-1": [363, 369], "kinetic_energy_percent": {"F": 74, "C": 17}}, {"branches": 4, "range_cm-1": [455, 458], "kinetic_energy_percent": {"F": 67, "C": 31}}, {"branches": 4, "range_cm-1": [471, 475], "kinetic_energy_percent": {"C": 86, "F": 13}}, {"branches": 4, "range_cm-1": [482, 489], "kinetic_energy_percent": {"C": 56, "N": 27, "H": 15}}, {"branches": 4, "range_cm-1": [509, 513], "kinetic_energy_percent": {"F": 66, "C": 28}}, {"branches": 4, "range_cm-1": [661, 664], "kinetic_energy_percent": {"C": 56, "F": 21, "N": 13}}, {"branches": 8, "range_cm-1": [689, 697], "kinetic_energy_percent": {"C": 57, "F": 30, "N": 13}}, {"branches": 4, "range_cm-1": [723, 726], "kinetic_energy_percent": {"C": 79, "N": 14}}, {"branches": 4, "range_cm-1": [755, 758], "kinetic_energy_percent": {"C": 47, "N": 25, "F": 24}}, {"branches": 8, "range_cm-1": [895, 920], "kinetic_energy_percent": {"H": 39, "C": 30, "F": 21}}, {"branches": 4, "range_cm-1": [1124, 1145], "kinetic_energy_percent": {"C": 63, "F": 31}}, {"branches": 4, "range_cm-1": [1178, 1206], "kinetic_energy_percent": {"H": 61, "C": 30}}, {"branches": 4, "range_cm-1": [1215, 1240], "kinetic_energy_percent": {"C": 71, "F": 13, "N": 13}}, {"branches": 8, "range_cm-1": [1380, 1434], "kinetic_energy_percent": {"C": 84}}, {"branches": 4, "range_cm-1": [1453, 1462], "kinetic_energy_percent": {"C": 91}}, {"branches": 4, "range_cm-1": [1472, 1535], "kinetic_energy_percent": {"C": 65, "N": 24}}, {"branches": 4, "range_cm-1": [1641, 1650], "kinetic_energy_percent": {"C": 79, "N": 16}}, {"branches": 4, "range_cm-1": [1658, 1662], "kinetic_energy_percent": {"C": 95}}, {"branches": 4, "range_cm-1": [3241, 3242], "kinetic_energy_percent": {"H": 92}}], "zero_point_energy_meV_per_atom": 141.6, "vibrational_free_energy_meV_per_atom": {"50 K": 141, "100 K": 139, "200 K": 130, "298 K": 116, "600 K": 50, "1000 K": -83}, "vibrational_entropy_J_per_K_mol_atoms": {"50 K": 2.6, "100 K": 5.8, "200 K": 11.1, "298 K": 15.6, "600 K": 26.5, "1000 K": 36.9}, "isochoric_heat_capacity_J_per_K_mol_atoms": {"50 K": 3.6, "100 K": 5.9, "200 K": 9.7, "298 K": 12.7, "600 K": 18.6, "1000 K": 21.8}, "isochoric_specific_heat_at_298_K_J_per_g_K": 0.927, "mean_on_site_force_constant_N_per_m": {"C": 808, "H": 231, "N": 653, "F": 262}, "rms_displacement_along_one_axis_at_298_K_Å": null, "rms_displacement_along_one_axis_at_0_K_Å": null, "rms_displacement_by_axis_at_298_K_Å": null}, "ground_state": {"method": "r²SCAN+rVV10", "program": "dft", "energy_above_hull_meV_per_atom": 287, "magnetic_order": "none"}, "notes_on_the_results": {"notes": ["The optical frequencies at Γ are without the shift of the longitudinal modes, which takes none above the highest.", "The zone's boundary is listed only where a wave doubles the cell. The softest mode there has 60% of its kinetic energy on F and 34% on C.", "A mode at Γ or on the zone's boundary is too soft, beside the calculation's noise, to be sure of its frequency or that it's real, so the displacements are unsettled and may be far off, and the sums at 50 to 200 K are less sure than the rest.", "The remaining notes are on the crystal's structure and ground state.", "Its volume ends 7% smaller than in the measured structure from which it began. The calculation leaves out thermal and zero-point expansion."]}, "run_times": {"this_property": ["r²SCAN+rVV10 single point, 159 runs: from 10 s (44 atoms, 32 k-points) to 75 s (88 atoms, 16 k-points) on 16 vCPUs (Intel Xeon), summing to 76 min.", "r²SCAN DFPT permittivity and Born charges with their ground state (44 atoms, 24 k-points, further k-points of its own for the field's response): 37 s on 16 vCPUs (Intel Xeon).", "phonopy, phonon spectrum and thermal properties from given force constants (44 atoms): 8 s on 4 vCPUs (AMD EPYC).", "phonopy, phonon density of states from given force constants (44 atoms): 3 s on 4 vCPUs (AMD EPYC).", "phonopy, phonon dispersion from given force constants (44 atoms): 2 s on 4 vCPUs (AMD EPYC).", "Together these used 21 vCPU-hours."]}}